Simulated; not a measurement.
{"formula": "Sc4Au5Al", "space_group": "P4/mmm", "property": "electric field gradients and quadrupole couplings", "method": {"name": "r²SCAN", "program": "dft", "known_error": "These runs use's own PAW data, which differ from the ground state's."}, "notes": ["The gradients are for atoms at rest. Vzz is the tensor's principal value of largest size. A coupling is the size of eQVzz/h, for the isotope's tabulated quadrupole moment Q (Stone, IAEA, INDC(NDS)-0833, 2021). A site's number counts its element's sites in the structure's order.", "Spin–orbit coupling is left out, which can move the gradients at and beside Au. In our tests it moved some heavy elements' by next to nothing, and Bi's in Bi₂Se₃ by over half."], "caution": "Some of these results are doubtful; see the notes after them.", "values": {"sites": {"Sc1": {"Vzz_1e21_V_per_m2": null}, "Sc2": {"Vzz_1e21_V_per_m2": -0.31, "asymmetry": 0.0, "isotope": "45Sc", "quadrupole_coupling_size_MHz": 1.66, "highest_NQR_line_MHz": 0.355}, "Au1": {"Vzz_1e21_V_per_m2": 0.79, "asymmetry": 0.0, "Vzz_axis": "along c", "isotope": "197Au", "quadrupole_coupling_size_MHz": 10.5, "highest_NQR_line_MHz": 5.25}, "Au2": {"Vzz_1e21_V_per_m2": 4.49, "asymmetry": 0.0, "Vzz_axis": "along c", "isotope": "197Au", "quadrupole_coupling_size_MHz": 59.4, "highest_NQR_line_MHz": 29.7}, "Au3": {"Vzz_1e21_V_per_m2": -9.37, "asymmetry": 0.0, "Vzz_axis": "along c (towards a neighbouring Au)", "isotope": "197Au", "quadrupole_coupling_size_MHz": 124, "highest_NQR_line_MHz": 62.0}, "Al": {"Vzz_1e21_V_per_m2": -1.76, "asymmetry": 0.0, "isotope": "27Al", "quadrupole_coupling_size_MHz": 6.23, "highest_NQR_line_MHz": 1.87}}}, "structure": {"cell": {"a": 3.356, "c": 16.62}, "sites": [["Sc", "2g", 0, 0, 0.1026], ["Sc", "2g", 0, 0, 0.3087], ["Au", "1c", 0.5, 0.5, 0], ["Au", "2h", 0.5, 0.5, 0.2051], ["Au", "2h", 0.5, 0.5, 0.4087], ["Al", "1b", 0, 0, 0.5]], "relaxed_in": "r²SCAN", "starting_structure": "a calculated one from the Alexandria database"}, "ground_state": {"method": "r²SCAN", "program": "dft", "energy_above_hull_meV_per_atom": 90, "magnetic_order": "none"}, "notes_on_the_results": {"notes": ["In 10²¹ V/m², Vzz comes out as −0.24 (asymmetry 0.00) at Sc1. That isn't given as a value, since it changes much with the k-points.", "At Au1, a coarser mesh of k-points changes the gradient by 23%.", "By Löwdin's projections in the DFT code, Au1's d orbitals hold 9.60 electrons, and dxy + dx²−y² − (dxz + dyz)/2 − dz² is 0.00, with z along the axis of Vzz; Au2's d orbitals hold 9.61 electrons, and dxy + dx²−y² − (dxz + dyz)/2 − dz² is 0.00, with z along the axis of Vzz; Au3's d orbitals hold 9.59 electrons, and dxy + dx²−y² − (dxz + dyz)/2 − dz² is −0.02, with z along the axis of Vzz. These counts move charge from anions to cations, so they compare only between sites with like neighbours, and to about 0.03 electron. A positive imbalance makes Vzz more positive, but uneven p orbitals, which aren't counted, often outweigh it.", "The gradient at Au1, Au2 and Au3 is less sure than the known error says. Those of linear gold(I) were 11 to 38% too small, and those of square-planar gold(III) up to 1.9 mm/s off, most of all where the measured one is near zero.", "At Sc2 and Al, a coarser mesh of k-points may change the gradient by up to a quarter, or by 0.04 × 10²¹ V/m² where it is small."]}, "run_times": {"this_property": ["r²SCAN single point with electric field gradients (10 atoms, 2,166 k-points): 53 s on 4 vCPUs (Intel Xeon).", "r²SCAN single point with electric field gradients on a coarser k-mesh as a check (10 atoms, 1,024 k-points): 56 s on 4 vCPUs (Intel Xeon).", "r²SCAN single point (10 atoms, 484 k-points): 20 s on 4 vCPUs (AMD EPYC).", "Together these used 8.6 vCPU-minutes."]}}